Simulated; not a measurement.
{"formula": "YAl3N4", "space_group": "Cm", "property": "a dopant's or impurity's charge states, levels and formation energy", "of": {"defect": "Mo on Al's site", "site": ["Al", "2a", 0.7508, 0, 0.414]}, "series": ["Guests on Al's site in YAl3N4 (Cm)", "Mo on Al's site in different crystals"], "results": {"r²SCAN": {"method": {"name": "r²SCAN supercell at one k-point, searched from several starting structures in PBEsol, corrected for its size, and set against HSE06's band edges, with the energies of the states that are stable or nearly so from a larger supercell of 144 atoms", "program": "VASP 6.6.1 for the supercells and the alignment of the band edges, and our DFT code for the host's permittivities, gap in HSE06 and competing phases, with our own scripts for the search, the relaxations and the size correction", "known_error": "As it's run here, against 33 measured levels of 4d and 5d metals on a site (21 in Si or Ge), this method was 0.18 eV off on average, or 14% of the gap (35% at worst), and mostly too high, where guessing mid-gap is 26% off. Any that it didn't find in the gap (5) count as at its edge. That passed our mark. The tests of the method as it's run here weren't blind: the calculation, and our rules for which values count, were refined after results on those cases had been seen, though nothing was fitted to them. Formation energies were checked only for 8 interstitial 3d metals in Si, and were 0.43 eV (16%) from measured ones on average, and mostly too low.", "formation_energies": "They are VASP's, all lowered by 0.06 eV, which is our DFT code's difference from it on single points at a charge of +2, each with its own elements. That is because VASP's PAW files here are lighter."}, "values": {"host_band_gap_in_HSE06_eV": 3.71, "stable_charges": [3, 2, 1, 0, -1], "transition_levels": [{"charges": "+3/+2", "above_valence_band_eV": 1.35, "below_conduction_band_eV": 2.36}, {"charges": "+2/+1", "above_valence_band_eV": 2.14, "below_conduction_band_eV": 1.57}, {"charges": "+1/0", "above_valence_band_eV": 3.02, "below_conduction_band_eV": 0.69}, {"charges": "0/-1", "above_valence_band_eV": 3.49, "below_conduction_band_eV": 0.22}], "formation_energy_with_fermi_level_at_valence_band_top_eV": {"+3": -4.44, "+2": -3.09, "+1": -0.95, "0": 2.07, "-1": 5.56, "-2": 9.76}, "formation_energy_with_fermi_level_in_mid_gap_eV": 0.62, "growth_for_these_energies": {"favours_the_defect": "most", "chemical_potentials_from_elements_at_0_K_eV": {"Mo": 0.0, "Al": -1.93}, "in_equilibrium_with": ["the phases into which the crystal would decompose, in its place", "solid YMoN₂ from Alexandria", "solid AlN from the Materials Project", "solid YN from the Materials Project"]}, "unpaired_electrons": {"+3": 0, "+2": 1, "+1": 2, "0": null, "-1": null}, "capture_of_a_carrier": {"charge_before": 1, "captures": "hole", "zero_phonon_line_eV": 2.14, "relaxation_energy_eV": 1.15, "mean_phonon_energy_meV": null, "huang_rhys_factor": null, "classical_barrier_to_nonradiative_capture_eV": null, "emission_peak_if_radiative_eV": 0.99, "emission_width_at_300_K_eV": null}}, "bader_charges": {"method": "Bader's partition of r²SCAN's density in our DFT code, on VASP's structures and spins, in units of e. They are usually much smaller than formal charges.", "by_the_cell's_charge": {"+3": {"guest": 2.25, "atom_that_it_replaces": 2.48, "nearest_neighbours": [{"element": "N", "count": 4, "mean_charge": -1.79, "in_the_perfect_crystal": -2.36}]}, "+2": {"guest": 2.01, "atom_that_it_replaces": 2.48, "nearest_neighbours": [{"element": "N", "count": 4, "mean_charge": -1.89, "in_the_perfect_crystal": -2.36}]}, "+1": {"guest": 1.77, "atom_that_it_replaces": 2.48, "nearest_neighbours": [{"element": "N", "count": 4, "mean_charge": -2.02, "in_the_perfect_crystal": -2.36}]}, "0": {"guest": 1.39, "atom_that_it_replaces": 2.48, "nearest_neighbours": [{"element": "N", "count": 4, "mean_charge": -2.04, "in_the_perfect_crystal": -2.36}]}, "−1": {"guest": 1.07, "atom_that_it_replaces": 2.48, "nearest_neighbours": [{"element": "N", "count": 4, "mean_charge": -2.14, "in_the_perfect_crystal": -2.36}]}}}, "second_code": {"method": "Our DFT code repeated the stable states in r²SCAN as single points on VASP's structures and spins, with its own PAW files and its own energies of the elements. It then searched each for a lower electronic state, with the spin free and the atoms held. The structures, the band edges, any change in a larger supercell and any hydrogen-like estimate are taken from the first calculation, so those aren't checked.", "levels_above_valence_band": {"(+3/+2)": {"VASP_eV": 1.35, "dft_eV": 1.36, "difference_as_percent_of_the_gap": 0.4}, "(+2/+1)": {"VASP_eV": 2.14, "dft_eV": 2.14, "difference_as_percent_of_the_gap": 0.0}, "(+1/0)": {"VASP_eV": 3.02, "dft_eV": 3.04, "difference_as_percent_of_the_gap": 0.4}, "(0/−1)": {"VASP_eV": 3.49, "dft_eV": 3.49, "difference_as_percent_of_the_gap": -0.1}}, "formation_energy_from_the_elements_in_mid_gap": {"VASP_eV": 2.61, "dft_eV": 2.55, "difference_as_percent": -2.2}, "search_by_charge": {"+3": "It found no state more than 0.05 eV lower.", "+2": "It found no state more than 0.05 eV lower.", "+1": "It found no state more than 0.05 eV lower.", "0": "It found no state more than 0.05 eV lower.", "−1": "It found no state more than 0.05 eV lower."}}, "g0w0": {"method": "Our DFT code ran G₀W₀ from r²SCAN, without spin–orbit coupling, on the host's own cell, with a k-mesh of 4×3×4, and on the defect's closed shells, with the supercell's 72 sites and one k-point. A closed shell's quasiparticle gives the level with the atoms held, and our own code corrects that for the cell's size, taking its charge as a point. VASP's energy of the relaxation that follows is added where an electron leaves, and subtracted where one arrives. A level that takes several electrons at once is the mean of its steps. These levels weren't converged in the cell's size or checked against measurements, and a d or f level can depend strongly on the functional from which G₀W₀ starts.", "host's_gap_eV": 4.09, "levels": {"(+3/+2)": {"r²SCAN's_level_as_percent_of_HSE06's_gap": 36, "G₀W₀'s_level_above_its_valence_band_eV": 1.3, "as_percent_of_its_gap": 32, "steps": [{"from_charge": 3, "to_charge": 2, "G₀W₀'s_level_with_the_atoms_held_eV": 1.89, "r²SCAN's_relaxation_energy_eV": 0.65, "change_in_a_larger_supercell_eV": 0.07}]}}}}, "HSE06": {"method": {"name": "HSE06 supercell at one k-point, with the atoms relaxed from where r²SCAN left them after a search in PBEsol, and corrected for its size, with r²SCAN's changes of energy in a larger supercell of 144 atoms", "program": "Our DFT code, after the semilocal runs in VASP 6.6.1, with our own scripts for the search, the relaxations and the size correction", "known_error": "As it's run here, against 33 measured levels of 4d and 5d metals on a site (21 in Si or Ge), this method was 0.12 eV off on average, or 10% of the gap (32% at worst), and mostly too high, where guessing mid-gap is 26% off. Any that it didn't find in the gap (6) count as at its edge. That passed our mark. The tests of the method as it's run here weren't blind: the calculation, and our rules for which values count, were refined after results on those cases had been seen, though nothing was fitted to them."}, "values": {"host_band_gap_eV": 3.73, "stable_charges": [3, 2, 1, 0, -1], "transition_levels": [{"charges": "+3/+2", "above_valence_band_eV": 1.22, "below_conduction_band_eV": 2.51}, {"charges": "+2/+1", "above_valence_band_eV": 2.06, "below_conduction_band_eV": 1.67}, {"charges": "+1/0", "above_valence_band_eV": 2.94, "below_conduction_band_eV": 0.79}, {"charges": "0/-1", "above_valence_band_eV": 3.45, "below_conduction_band_eV": 0.28}], "capture_of_a_carrier": {"charge_before": 1, "captures": "hole", "zero_phonon_line_eV": 2.06, "relaxation_energy_eV": 1.23, "mean_phonon_energy_meV": null, "huang_rhys_factor": null, "classical_barrier_to_nonradiative_capture_eV": null, "emission_peak_if_radiative_eV": 0.83, "emission_width_at_300_K_eV": null}}}, "DD-RSH-CAM": {"method": {"name": "DD-RSH-CAM supercell at one k-point, with the atoms relaxed from where r²SCAN left them after a search in PBEsol, and corrected for its size, with r²SCAN's changes of energy in a larger supercell of 144 atoms", "program": "Our DFT code, after the semilocal runs in VASP 6.6.1, with our own scripts for the search, the relaxations and the size correction", "known_error": "As it's run here, against 31 measured levels of 4d and 5d metals on a site (21 in Si or Ge), this method was 0.17 eV off on average, or 13% of the gap (32% at worst), and mostly too high, where guessing mid-gap is 25% off. Any that it didn't find in the gap (6) count as at its edge. That passed our mark. It gave no value for 2 more. The tests of the method as it's run here weren't blind: the calculation, and our rules for which values count, were refined after results on those cases had been seen, though nothing was fitted to them."}, "values": {"stable_charges": null, "transition_levels": null}}}, "formation_energy_from_the_elements_in_mid_gap": {"about": "The guest comes from its element at 0 K, and any atom that it replaces returns to its own, so no compound limits their chemical potentials. The Fermi level is in the middle of HSE06's gap, and each method has its own lowest charge there. The elements have r²SCAN's structures and magnetic orders in each method, but for weak moments and moves worth under 0.05 eV, and any change that r²SCAN found in a larger supercell is added in each. Unless it's noted otherwise, the r²SCAN and rev-vdW-DF2 values are VASP's, shifted by our DFT code's difference from it on single points in r²SCAN. The HSE06 value comes from the same code and supercells as its levels, with no dispersion forces. The rev-vdW-DF2 value comes from single points in VASP on r²SCAN's structures and spins, at each charge within 0.5 eV of the lowest in r²SCAN. HSE06's and rev-vdW-DF2's formation energies haven't been checked against measurements. HSE06's value rests on elemental Mo, and a hybrid is poorly suited to a metal with partly filled d bands.", "r²SCAN": {"program": "VASP, shifted towards our DFT code", "charge": 2, "energy_eV": 2.55}, "HSE06": {"program": "our DFT code", "charge": 2, "energy_eV": 2.62, "by_charge_with_fermi_level_at_valence_band_top_eV": {"+3": -2.34, "+2": -1.11, "+1": 0.95, "0": 3.88, "−1": 7.34}}, "rev-vdW-DF2": {"program": "VASP, shifted towards our DFT code", "charge": 2, "energy_eV": 2.95}, "agreement": {"on_the_sign": "they agree", "spread_eV": 0.4, "spread_as_percent_of_the_mean_size": 15}}, "explaining_quantities": {"about": "These are for the first supercell, and the charges that came out stable, except those whose energy is only an estimate. Each functional relaxes from the last one's structure, and stops once it's predicted to gain under 8 meV more (16 in r²SCAN, after its first step), so distances may be a few hundredths of an Å off its own minimum, or still the last one's. One k-point can split bonds that should be equal, by as much as 6% for a soft centre in a narrow gap, and so a splitting of that size doesn't show a real distortion. A guest's move off its site may be false too. Orbitals are Kohn–Sham ones at the supercell's one k-point, which misses the band edges, and count from that functional's own valence-band top with no correction for the cell's charge, so they aren't transition levels. The nearest atoms needn't all be bonded.", "host_band_edges_on_r²SCAN's_structure_with_the_mean_potentials_aligned": {"r²SCAN": {"valence_band_top_eV": 0.0, "conduction_band_bottom_eV": 2.99}, "HSE06": {"valence_band_top_eV": -0.67, "conduction_band_bottom_eV": 3.04}}, "host_static_permittivity_in_r²SCAN_principal_values": [9.7, 9.8, 11.6], "r²SCAN": {"moments_and_shares": "within VASP's atomic spheres", "nearest_atoms_of_the_replaced_atom_Å": {"N": [1.86, 1.95, 2.0, 2.0]}, "by_charge": {"+3": {"nearest_atoms_Å": {"N": [1.86, 1.91, 1.95]}, "guest_off_its_site_Å": 0.03, "largest_move_of_a_host_atom_Å": 0.9, "the_cell's_moment_μB": 0, "highest_filled_orbital": {"eV": -0.14, "percent_on_the_guest": 0}, "lowest_empty_orbital": {"eV": 1.71, "percent_on_the_guest": 65}}, "+2": {"nearest_atoms_Å": {"N": [1.88, 1.93, 2.01, 2.02]}, "guest_off_its_site_Å": 0.11, "largest_move_of_a_host_atom_Å": 0.91, "the_cell's_moment_μB": 1, "moment_on_the_guest_μB": 0.72, "highest_filled_orbital": {"percent_on_the_guest": 61}, "lowest_empty_orbital": {"eV": 2.09, "percent_on_the_guest": 66}}, "+1": {"nearest_atoms_Å": {"N": [1.97, 2.05, 2.05, 2.07]}, "guest_off_its_site_Å": 0.19, "largest_move_of_a_host_atom_Å": 0.12, "the_cell's_moment_μB": 2, "moment_on_the_guest_μB": 1.48, "highest_filled_orbital": {"eV": 1.2, "percent_on_the_guest": 63}, "lowest_empty_orbital": {"eV": 2.8, "percent_on_the_guest": 65}}, "0": {"is_settled": false, "nearest_atoms_Å": {"N": [1.95, 2.03, 2.12, 2.2]}, "guest_off_its_site_Å": 0.19, "largest_move_of_a_host_atom_Å": 0.95, "the_cell's_moment_μB": 1, "moment_on_the_guest_μB": 0.83, "highest_filled_orbital": {"eV": 1.98, "percent_on_the_guest": 61}, "lowest_empty_orbital": {"eV": 3.13, "percent_on_the_guest": 58}}, "-1": {"is_settled": false, "nearest_atoms_Å": {"N": [2.01, 2.11, 2.12, 2.37]}, "guest_off_its_site_Å": 0.22, "largest_move_of_a_host_atom_Å": 0.26, "the_cell's_moment_μB": 2, "moment_on_the_guest_μB": 1.47, "highest_filled_orbital": {"eV": 2.28, "percent_on_the_guest": 62}, "lowest_empty_orbital": {"eV": 3.4, "percent_on_the_guest": 69}}}}, "HSE06": {"moments_and_shares": "Hirshfeld's and Voronoi's, in our DFT code", "nearest_atoms_of_the_replaced_atom_Å": {"N": [1.86, 1.95, 2.0, 2.0]}, "by_charge": {"+3": {"nearest_atoms_Å": {"N": [1.83, 1.84, 1.89, 1.91]}, "guest_off_its_site_Å": 0.03, "largest_move_of_a_host_atom_Å": 0.91, "the_cell's_moment_μB": 0, "highest_filled_orbital": {"eV": -0.14, "percent_on_the_guest": 0}, "lowest_empty_orbital": {"eV": 2.79, "percent_on_the_guest": 48}}, "+2": {"nearest_atoms_Å": {"N": [1.85, 1.91, 1.98, 1.99]}, "guest_off_its_site_Å": 0.1, "largest_move_of_a_host_atom_Å": 0.91, "the_cell's_moment_μB": 1, "moment_on_the_guest_μB": 0.7, "highest_filled_orbital": {"eV": 1.2, "percent_on_the_guest": 47}, "lowest_empty_orbital": {"eV": 3.2, "percent_on_the_guest": 49}}, "+1": {"nearest_atoms_Å": {"N": [1.96, 2.02, 2.02, 2.04]}, "guest_off_its_site_Å": 0.2, "largest_move_of_a_host_atom_Å": 0.11, "the_cell's_moment_μB": 2, "moment_on_the_guest_μB": 1.44, "highest_filled_orbital": {"eV": 1.26, "percent_on_the_guest": 48}, "lowest_empty_orbital": {"eV": 3.81, "percent_on_the_guest": 43}}, "0": {"nearest_atoms_Å": {"N": [1.92, 2.03, 2.1, 2.18]}, "guest_off_its_site_Å": 0.19, "largest_move_of_a_host_atom_Å": 0.95, "the_cell's_moment_μB": 1, "moment_on_the_guest_μB": 0.77, "highest_filled_orbital": {"eV": 2.23, "percent_on_the_guest": 50}, "lowest_empty_orbital": {"eV": 4.12, "percent_on_the_guest": 34}}, "-1": {"nearest_atoms_Å": {"N": [1.99, 2.09, 2.09, 2.39]}, "guest_off_its_site_Å": 0.24, "largest_move_of_a_host_atom_Å": 0.25, "the_cell's_moment_μB": 2, "moment_on_the_guest_μB": 1.45, "highest_filled_orbital": {"eV": 2.52, "percent_on_the_guest": 42}, "lowest_empty_orbital": {"eV": 4.36, "percent_on_the_guest": 28}}}}, "DD-RSH-CAM": {"moments_and_shares": "Hirshfeld's and Voronoi's, in our DFT code", "nearest_atoms_of_the_replaced_atom_Å": {"N": [1.86, 1.95, 2.0, 2.0]}, "by_charge": {"+3": {"is_settled": false, "nearest_atoms_Å": {"N": [1.84, 1.85, 1.85, 1.89]}, "guest_off_its_site_Å": 0.14, "largest_move_of_a_host_atom_Å": 1.01, "the_cell's_moment_μB": 0, "highest_filled_orbital": {"eV": -0.08, "percent_on_the_guest": 0}, "lowest_empty_orbital": {"eV": 3.83, "percent_on_the_guest": 45}}, "+2": {"is_settled": false, "nearest_atoms_Å": {"N": [1.84, 1.91, 1.98, 1.99]}, "guest_off_its_site_Å": 0.1, "largest_move_of_a_host_atom_Å": 0.93, "the_cell's_moment_μB": 1, "moment_on_the_guest_μB": 0.74, "highest_filled_orbital": {"eV": 1.06, "percent_on_the_guest": 44}, "lowest_empty_orbital": {"eV": 3.98, "percent_on_the_guest": 48}}, "+1": {"is_settled": false, "nearest_atoms_Å": {"N": [1.96, 2.02, 2.02, 2.04]}, "guest_off_its_site_Å": 0.19, "largest_move_of_a_host_atom_Å": 0.1, "the_cell's_moment_μB": 2, "moment_on_the_guest_μB": 1.5, "highest_filled_orbital": {"eV": 1.12, "percent_on_the_guest": 46}, "lowest_empty_orbital": {"eV": 4.63, "percent_on_the_guest": 37}}, "0": {"is_settled": false, "nearest_atoms_Å": {"N": [1.92, 2.03, 2.1, 2.19]}, "guest_off_its_site_Å": 0.2, "largest_move_of_a_host_atom_Å": 0.95, "the_cell's_moment_μB": 1, "moment_on_the_guest_μB": 0.84, "highest_filled_orbital": {"eV": 2.36, "percent_on_the_guest": 49}, "lowest_empty_orbital": {"eV": 4.87, "percent_on_the_guest": 30}}, "-1": {"is_settled": false, "nearest_atoms_Å": {"N": [2.0, 2.08, 2.08, 2.42]}, "guest_off_its_site_Å": 0.26, "largest_move_of_a_host_atom_Å": 0.25, "the_cell's_moment_μB": 2, "moment_on_the_guest_μB": 1.51, "highest_filled_orbital": {"eV": 2.67, "percent_on_the_guest": 45}, "lowest_empty_orbital": {"eV": 5.1, "percent_on_the_guest": 15}}}}}, "structure": {"host": {"relaxed_in": "r²SCAN", "relaxed_by": "our DFT code", "cell": {"a": 11.845, "b": 3.271, "c": 5.736, "beta": 118.34}, "sites": [["Y", "2a", 0, 0, 0], ["Al", "2a", 0.2359, 0, 0.8852], ["Al", "2a", 0.4979, 0, 0.4855], ["Al", "2a", 0.7508, 0, 0.414], ["N", "2a", 0.053, 0, 0.6809], ["N", "2a", 0.3036, 0, 0.2896], ["N", "2a", 0.5731, 0, 0.2669], ["N", "2a", 0.7878, 0, 0.784]], "starting_structure": "an ordered model of a disordered alloy, made by putting other elements into a structure from the Materials Project or the Crystallography Open Database and relaxing it with the learned potential PET-OMat"}, "defect_in_r²SCAN": {"supercell_vectors_Å": [[0.0, -9.812, 0.0], [9.133, 0.0, 5.029], [-8.634, -4.906, 5.067]], "the_16_nearest_atoms_from_the_guest_by_charge_Å": {"+3": [["N", -1.72, -0.06, -0.65], ["N", 0.59, 1.58, -0.81], ["N", -0.57, 0.02, 1.83], ["N", 0.89, -1.62, -0.62], ["N", 2.88, -0.02, 1.42], ["Y", -1.92, 1.61, -2.08], ["Y", -1.86, -1.69, -2.11], ["Y", 1.37, -0.02, 3.01], ["Al", -0.12, 3.32, -0.01], ["Al", -1.52, 1.7, 2.42], ["Al", 2.86, -1.65, 0.46], ["Al", -1.52, -1.72, 2.43], ["Al", -3.31, -0.04, 0.45], ["Al", -0.07, -3.35, 0.05], ["Al", 1.15, 1.61, -2.8], ["Al", 1.24, -1.65, -2.8]], "+2": [["N", 0.51, 1.59, -0.85], ["N", -1.82, -0.06, -0.63], ["N", -0.69, -0.06, 1.88], ["N", 0.91, -1.71, -0.59], ["N", 2.83, -0.09, 1.43], ["Y", 1.27, -0.05, 2.99], ["Y", -1.97, 1.58, -2.06], ["Al", 2.75, -1.71, 0.44], ["Y", -1.9, -1.7, -2.05], ["Al", -0.2, 3.27, 0.0], ["Al", -1.58, 1.62, 2.44], ["Al", -3.34, -0.06, 0.48], ["Al", -0.11, -3.38, 0.06], ["Al", -1.59, -1.74, 2.43], ["Al", 1.09, 1.57, -2.79], ["Al", 1.18, -1.71, -2.74]], "+1": [["N", -1.84, 0.0, -0.7], ["N", 0.85, 1.72, -0.72], ["N", 0.85, -1.73, -0.72], ["N", -0.83, 0.0, 1.9], ["N", 2.62, 0.0, 1.26], ["Al", 2.62, 1.67, 0.32], ["Al", 2.62, -1.67, 0.32], ["Y", 1.15, 0.0, 2.93], ["Al", -0.2, 3.32, -0.05], ["Al", -0.2, -3.32, -0.05], ["Al", -1.68, 1.67, 2.36], ["Al", -1.68, -1.68, 2.36], ["Y", -2.04, -1.62, -2.12], ["Y", -2.05, 1.62, -2.13], ["Al", -3.39, 0.0, 0.37], ["Al", 1.08, 1.65, -2.8]], "0, not settled": [["N", 0.54, 1.68, -0.82], ["N", -1.98, 0.02, -0.47], ["N", 1.0, -1.8, -0.53], ["N", -0.89, -0.05, 2.02], ["Y", -1.83, -1.6, -1.87], ["Y", 1.15, -0.05, 2.92], ["Y", -1.91, 1.59, -1.93], ["Al", 2.72, -1.71, 0.54], ["Al", -0.21, 3.25, 0.08], ["Al", 1.06, 1.58, -2.7], ["N", 2.9, -0.12, 1.57], ["Al", 1.15, -1.7, -2.62], ["Al", -0.1, -3.35, 0.16], ["Al", -1.65, 1.61, 2.53], ["Al", -3.39, -0.03, 0.65], ["Al", -1.65, -1.7, 2.54]], "-1, not settled": [["N", -1.97, -0.01, -0.39], ["N", 0.97, 1.81, -0.53], ["N", 0.96, -1.81, -0.52], ["N", -0.91, -0.01, 2.19], ["Y", -1.9, 1.55, -1.89], ["Y", -1.9, -1.56, -1.89], ["N", 2.74, -0.01, 1.5], ["Al", 2.66, 1.65, 0.55], ["Al", 2.65, -1.66, 0.55], ["Al", 1.09, 1.59, -2.54], ["Al", 1.09, -1.6, -2.54], ["Y", 1.11, -0.01, 3.01], ["Al", -0.13, 3.29, 0.17], ["Al", -0.13, -3.3, 0.17], ["Al", -3.43, -0.01, 0.66], ["Al", -1.68, 1.64, 2.61]]}}}, "notes": {"on all the methods": ["Charges from +3 to −3 were calculated, in a supercell of 72 atoms whose images lie 9.8 Å apart. There, at one mean-value k-point, away from Γ, VASP relaxed 160 defect structures with PBEsol, and then, with r²SCAN, the best at each charge that the defect held. A relaxation stops, often at its first step in the second functional, once it is predicted to gain under 4 meV more in the first or 8 meV in the second (16 after its first step), and that gain is counted. One that runs out of steps may have up to 50 meV left. The size correction (after Kumagai and Oba) uses a static permittivity of 9.7 to 11.6 by axis. Of the structures in PBEsol, 32 began from random distortions on the reported site, at charges of +3, +2, +1, 0, −1 and −2. Where PBEsol left other forms near the best there, the lowest few were relaxed in r²SCAN too. Last, three in PBEsol began from the best structure of a nearby charge. That stage, with its finds carried to nearby charges, lowered the first supercell's own state by 0.48 eV at +3, 0.49 eV at +2 and 0.05 eV at 0. Since the first supercell's size can decide between close structures, two more of them, at charges of +1 and 0, were relaxed in r²SCAN in a larger one too. No clearly lower state came of that. Each of three sites of Al had its own search through the charges. The numbers here are for the site Al3, on which the defect costs least in r²SCAN, to within 0.05 eV, at a charge of 0.", "An element's sites are numbered in the order in which the structure lists them.", "Every value leaves out spin–orbit coupling, which in r²SCAN hardly changes the host's gap.", "The host was relaxed with its symmetry kept. On a coarser k-mesh that both codes took, VASP's gap with the supercell's PAW files differs from our DFT code's in HSE06 by −0.021 eV (−0.6%), and in DD-RSH-CAM by −0.032 eV (−0.8%).", "DD-RSH-CAM's share of exact exchange comes from the electronic permittivity in r²SCAN, and wasn't made self-consistent. Fitted to the screening in the random-phase approximation on r²SCAN's bands, its inverse range is 1.39 Å⁻¹.", "The search can still miss a lower structure. In 91 settled defects of a random sample, twelve further random starting structures at each charge that they held lowered the least energy at some Fermi level by over 0.1 eV in 11, in r²SCAN's first supercell. The median of those falls was 0.4 eV (17% of the gap), and the largest 1.9 eV. Counting unstable charges too, 27 of 424 states fell by over 0.1 eV. This record's values include no such further random structures.", "At a charge of +3, +2 and 0, the stage with random starts replaced the search's earlier state, for a gain of under 0.5 eV. That earlier state may not have gone on to any larger supercell or hybrid, where it could be the lower. ", "To scale any error here, 0.1 eV is 2.7% of this crystal's gap in HSE06. The tests and other runs of ours that the methods' notes cite mostly used earlier builds of the programs."], "on r²SCAN": ["Aligned by the mean electrostatic potential, HSE06's valence-band top lies 0.67 eV below r²SCAN's, and its conduction-band bottom 0.05 eV above r²SCAN's, whose gap is 2.99 eV with the supercell's settings. Unless it is said below, a deep level stays put while those edges move, so its depth changes by that edge's shift.", "With r²SCAN, VASP also relaxed the states that are stable or nearly so in a larger supercell, of 144 atoms whose images lie 12.4 Å apart, and corrected them likewise. That changed their energies by −0.11 eV at +3, −0.04 eV at +2, 0.00 eV at +1, +0.12 eV at 0 and +0.04 eV at −1. The results include those changes, while the structures and the relaxation that follows a capture are the first cell's. Any other charge takes the change of the nearest one that was repeated. Counting from the valence-band top, the first cell alone gave (+3/+2) at 1.28 eV; (+2/+1) at 2.10 eV; (+1/0) at 2.90 eV; (0/−1) at 3.57 eV. A still larger cell might move (+1/0) by up to as much again, either way.", "At a charge of +2, with one unpaired electron and 78% of the atoms' spin on one Mo, it has 4 N at 1.88 to 2.02 Å, where Al had 4 N at 1.86 to 2.00 Å, and one Al atom has moved 0.9 Å away from the defect's site. At a charge of +1, with two unpaired electrons and 84% of the atoms' spin on one Mo, it has 4 N at 1.97 to 2.07 Å, where Al had 4 N at 1.86 to 2.00 Å. At a charge of 0, with one unpaired electron and 83% of the atoms' spin on one Mo, it has 4 N at 1.95 to 2.20 Å, where Al had 4 N at 1.86 to 2.00 Å, and one Al atom has moved 0.9 Å away from the defect's site. At a charge of −1, with two unpaired electrons and 86% of the atoms' spin on one Mo, it has 4 N at 2.01 to 2.37 Å, where Al had 4 N at 1.86 to 2.00 Å.", "These energies put the crystal 276 meV per atom above its competing phases of other formulas, so it is taken as level with them, which narrows the chemical potentials' range or fixes them.", "At a charge of +1 the defect can capture a hole from the valence-band top, which frees 2.14 eV. The atoms then move, by 5.6 amu^½ Å in mass-weighted distance, and give 1.15 eV to phonons, so the emission peaks at 0.99 eV. Of that relaxation, 0.29 eV is the correction for the cell's size, mostly for the ions' polarisation beyond it. The motion and its forces are only those within the cell. Any error in HSE06's gap passes into these energies. So this capture's relaxation probably includes a step from one well to another, which one pair of parabolas doesn't describe, and no phonon energy, Huang–Rhys factor, barrier or width is given. This isn't the light of a transition within Mo's own d or f shells, which wasn't calculated. The hole is taken from its band's edge, though by this method it first traps itself in this crystal, by perhaps 0.18 eV, which would lower the zero-phonon line by as much. In our tests of an earlier version of this method in GaN, emission peaks were 0.15 to 0.9 eV too low, or 4 to 26% of its gap.", "Where Mo has a partly filled d or f shell, its levels are less sure, since r²SCAN misplaces such a shell. The spin isn't settled, since in the first supercell, with three unpaired electrons the charge of 0 lies only about 0.10 eV higher than with one; and with no unpaired electrons the charge of −1 lies only about 0.13 eV higher than with two.", "The levels on the other sites are only for information, and are from r²SCAN's energies in the first supercell, counted from HSE06's valence-band top.", "With the Fermi level at the valence-band top, the formation energy is 14.14 eV at a charge of −3. By these runs that charge is never stable, and in a larger cell the defect may not keep it.", "N₂ is taken as no richer than at 1000 K and 1 bar, and all else is at 0 K. With the Fermi level less than 1.55 eV above the valence-band top its energy is below zero, so it would form until it had pushed the Fermi level back. No growth is in equilibrium with so unstable a crystal. ", "The size correction reaches 1.9 eV in the first supercell, so the energy at a charge of +3 is less sure. HSE06 often makes so wide a gap too narrow, by a few tenths of an eV or, in the widest, by over 2 eV, so levels may lie further from one edge or both than is given, and one just inside the true gap may be missed. The edges' error also passes into the formation energies of charged states, and of those with a shallow or localised carrier.", "The chemical potentials rest on energies at 0 K in r²SCAN, by our DFT code, of the elements, the host and any competing phases, each relaxed within its symmetry and searched for lower magnetic states in small cells. Those phases were picked from lists of known and predicted crystals by earlier calculations and learned potentials' estimates, so one may have been missed. Unmeasured cells that seem to be only the host with a little of the guest weren't counted.", "The formation energy depends only on the difference between the two chemical potentials, and other pairs may give the same.", "The potentials depend on a compound of which our lists have no measured structure. If it isn't really so stable, the defect would usually cost less.", "Only the nearest neighbours are listed, so longer bonds may be left out."], "on HSE06": ["Our DFT code then relaxed the perfect cell and ten of the defect's structures in HSE06, on the same lattice. The perfect cell's atoms moved by up to 0.01 Å, which gained 0.02 eV, and the defect's structures were given the same moves beforehand. The valence-band top and the gap of 3.73 eV are HSE06's by our DFT code for the crystal's own cell, whose atoms were relaxed likewise, but on a k-mesh and with its symmetry kept. That widened the gap by 0.02 eV.", "At each structure's end our DFT code searched for a lower electronic state, with the net spin free. The atoms were held in that search, so it can miss a state that is lower only once they have moved. For the states that count it found none more than 0.03 eV lower.", "With r²SCAN, VASP also relaxed the states that are stable or nearly so in a larger supercell, of 144 atoms whose images lie 12.4 Å apart, and corrected them likewise. That changed their energies by −0.11 eV at +3, −0.04 eV at +2, 0.00 eV at +1, +0.12 eV at 0 and +0.04 eV at −1. HSE06 wasn't run in that cell, and its energies at those charges are given the same changes. A still larger cell might move a level by up to as much again, either way. Any other charge takes the change of the nearest one that was repeated.", "As the Fermi level rises through the gap, the defect's charge goes from +3 to +2, then +1, then 0, then −1. (+3/+2) lies 1.22 eV above the valence-band top and 2.51 eV below the conduction-band bottom. (+2/+1) lies 2.06 eV above the valence-band top and 1.67 eV below the conduction-band bottom. (+1/0) lies 2.94 eV above the valence-band top and 0.79 eV below the conduction-band bottom. (0/−1) lies 3.45 eV above the valence-band top and 0.28 eV below the conduction-band bottom.", "Counting from the valence-band top, the study from r²SCAN's energies, in HSE06's gap of 3.71 eV on r²SCAN's structure, has (+3/+2) at 1.35 eV; (+2/+1) at 2.14 eV; (+1/0) at 3.03 eV; (0/−1) at 3.49 eV.", "At a charge of +3, it has 4 N at 1.83 to 1.91 Å, where Al had 4 N at 1.86 to 2.00 Å, and one Al atom has moved 0.9 Å away from the defect's site. At a charge of +2, with one unpaired electron and 69% of the atoms' spin on one Mo, it has 4 N at 1.85 to 1.99 Å, where Al had 4 N at 1.86 to 2.00 Å, and one Al atom has moved 0.9 Å away from the defect's site. At a charge of +1, with two unpaired electrons and 72% of the atoms' spin on one Mo, it has 4 N at 1.96 to 2.04 Å, where Al had 4 N at 1.86 to 2.00 Å. At a charge of 0, with one unpaired electron and 74% of the atoms' spin on one Mo, it has 4 N at 1.92 to 2.18 Å, where Al had 4 N at 1.86 to 2.00 Å, and one Al atom has moved 0.9 Å away from the defect's site. At a charge of −1, with two unpaired electrons and 72% of the atoms' spin on one Mo, it has 4 N at 1.99 to 2.39 Å, where Al had 4 N at 1.86 to 2.00 Å.", "The defect's own relaxation in HSE06 gained 0.07 eV at +3, 0.05 eV at +2, 0.03 eV at +1, 0.04 eV at 0, 0.02 eV at −1, 0.03 eV at −2 and 0.02 eV at −3.", "At a charge of +1 the defect can capture a hole from the valence-band top, which frees 2.06 eV. The atoms then move, by 5.7 amu^½ Å in mass-weighted distance, and give 1.23 eV to phonons, so the emission peaks at 0.83 eV. Of that relaxation, 0.30 eV is the correction for the cell's size, mostly for the ions' polarisation beyond it. The motion and its forces are only those within the cell. Any error in HSE06's gap passes into these energies. So this capture's relaxation probably includes a step from one well to another, which one pair of parabolas doesn't describe, and no phonon energy, Huang–Rhys factor, barrier or width is given. This isn't the light of a transition within Mo's own d or f shells, which wasn't calculated. This hybrid's light, as it's calculated here, wasn't checked against measurement.", "Where Mo has a partly filled d or f shell, its levels are less sure, since its starting structures and spins come from semilocal functionals, and a hybrid too can misplace such a shell.", "The levels on the other sites are only for information, and are from r²SCAN's energies in the first supercell, counted from HSE06's valence-band top.", "HSE06 often makes so wide a gap too narrow, by a few tenths of an eV or, in the widest, by over 2 eV, so levels may lie further from one edge or both than is given, and one just inside the true gap may be missed.", "Only the nearest neighbours are listed, so longer bonds may be left out."], "on DD-RSH-CAM": ["Our DFT code then relaxed the perfect cell and twelve of the defect's structures in DD-RSH-CAM, on the same lattice. The perfect cell's atoms moved by up to 0.01 Å, which gained 0.03 eV, and the defect's structures were given the same moves beforehand. The valence-band top and the gap of 4.26 eV are DD-RSH-CAM's by our DFT code for the crystal's own cell, whose atoms were relaxed likewise, but on a k-mesh and with its symmetry kept. That widened the gap by 0.04 eV. DD-RSH-CAM's share of exact exchange falls from 100% at short range to 20% at long range, which is the inverse of the crystal's electronic permittivity, and is half way between at 0.3 Å.", "At each structure's end our DFT code searched for a lower electronic state, with the net spin free. The atoms were held in that search, so it can miss a state that is lower only once they have moved. At a charge of −3 the state that counts is that search's, with opposed moments and no net spin, and lies 0.56 eV below the state with no net spin from which the search began, which is part of its gain on relaxing.", "With r²SCAN, VASP also relaxed the states that are stable or nearly so in a larger supercell, of 144 atoms whose images lie 12.4 Å apart, and corrected them likewise. That changed their energies by −0.11 eV at +3, −0.04 eV at +2, 0.00 eV at +1, +0.12 eV at 0 and +0.04 eV at −1. DD-RSH-CAM wasn't run in that cell, and its energies at those charges are given the same changes. A still larger cell might move a level by up to as much again, either way. Any other charge takes the change of the nearest one that was repeated.", "Its levels in DD-RSH-CAM aren't settled, since the perfect crystal itself gains 0.20 eV in that hybrid, on r²SCAN's lattice, by the distortion that the defect sets off.", "Counting from the valence-band top, the study from r²SCAN's energies, in HSE06's gap of 3.7 eV, has (+3/+2) at 1.35 eV; (+2/+1) at 2.14 eV; (+1/0) at 3.03 eV; (0/−1) at 3.49 eV. That puts (+3/+2) 2.36 eV, (+2/+1) 1.57 eV, (+1/0) 0.68 eV and (0/−1) 0.22 eV below HSE06's conduction-band bottom.", "These further numbers aren't settled. By DD-RSH-CAM's own states, at +3, +2, +1, 0, −1, −2 and −3, (+3/+2) lies 1.83 eV below the conduction-band bottom, (+2/+1) lies 1.77 eV below the conduction-band bottom, (+1/0) lies 0.89 eV below the conduction-band bottom and (0/−1) lies 0.29 eV below the conduction-band bottom."]}, "run_times": ["HSE06 single point, with a search for lower states, in our DFT code, 2 runs (72 atoms): 175 to 1,692 s each on 8 vCPUs (AMD EPYC, Intel Xeon).", "HSE06 relaxation, with a search for lower states, in our DFT code, 11 runs (72 atoms): 117 to 2,519 s each on 8 vCPUs (AMD EPYC, Intel Xeon).", "HSE06 band edges of the host in our DFT code (8 atoms): 15 s on 16 vCPUs (AMD EPYC).", "HSE06 relaxation of the host's own cell in our DFT code (8 atoms): 34 s on 8 vCPUs (AMD EPYC).", "HSE06 band edges of the host in our DFT code (8 atoms): 35 s on 8 vCPUs (Intel Xeon).", "DD-RSH-CAM single point, with a search for lower states, in our DFT code (72 atoms): 261 s on 8 vCPUs (AMD EPYC).", "DD-RSH-CAM relaxation, with a search for lower states, in our DFT code, 14 runs (72 atoms): 179 to 3,952 s each on 8 vCPUs (AMD EPYC, Intel Xeon).", "DD-RSH-CAM band edges of the host in our DFT code (8 atoms): 25 s on 16 vCPUs (AMD EPYC).", "DD-RSH-CAM relaxation of the host's own cell in our DFT code (8 atoms): 42 s on 8 vCPUs (AMD EPYC).", "DD-RSH-CAM band edges of the host in our DFT code (8 atoms): 39 s on 8 vCPUs (AMD EPYC).", "HSE06 single point of a reference in our DFT code, 2 runs (1 atoms): 12 to 58 s each on 8 vCPUs (AMD EPYC, Intel Xeon).", "r²SCAN single point, with a search for lower states, in our DFT code, 6 runs (72 atoms): 29 to 175 s each on 8 vCPUs (AMD EPYC, Intel Xeon).", "r²SCAN single point of a reference in our DFT code, 2 runs (1 atoms): 3 to 13 s each on 8 vCPUs (AMD EPYC, Intel Xeon).", "G₀W₀ of the host in our DFT code (8 atoms): 34 s on 16 vCPUs (Intel Xeon).", "G₀W₀ of a doped supercell in our DFT code (72 atoms): 52 s on 16 vCPUs (AMD EPYC)."]}